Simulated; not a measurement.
{"formula": "TlAlO2", "space_group": "Fd-3m", "property": "shifts of the vibrations at Γ with pressure", "method": {"name": "harmonic modes at Γ, from force constants by perturbation theory in r²SCAN, in cells with 2% less and more volume, with the shape and atoms relaxed", "program": "The DFT code, with our own scripts for the modes and their slopes", "known_error": "In our tests on 14 insulators without moments, half of 62 measured slopes, all under 10 cm⁻¹ per GPa, were met within 0.4, and nine in ten within 1.1."}, "notes": ["A Grüneisen parameter is −d ln ν/d ln V, and a slope is that times the frequency over the bulk modulus, both at zero pressure and 0 K.", "A line whose frequency is imaginary or zero is given no shift.", "Under 50 cm⁻¹ neither a Grüneisen parameter nor a slope counts as a value, since a small error in the forces can change them much.", "In our tests, two codes' Grüneisen parameters differed by up to 0.15 for lines above 170 cm⁻¹, and mostly by up to 0.4 for those from 90 to 150, and none under 90 was compared. For a line near 90 cm⁻¹ that pressure softens fast, they were −5.9 and −4.4.", "Polar modes are taken at their transverse frequencies.", "A negative frequency is an imaginary one.", "The vibrations are calculated without spin–orbit coupling, which can shift them with such heavy atoms.", "The remaining notes are on the crystal's structure and ground state.", "A real form can lie above another if it is made at high pressure or temperature. DFT can also misrank two forms, as r²SCAN puts rutile above anatase, and hcp Co above bcc.", "The gap in r²SCAN is typically 20 to 30% too narrow, by our tests.", "With spin–orbit coupling a gap in r²SCAN is usually too narrow, so it needn't be nearer the real one than the gap without."], "caution": "Some of these results are doubtful; see the notes after them.", "values": {"highest_mode_slope_cm-1_per_GPa": null, "highest_mode_gruneisen_parameter": null, "least_gruneisen_parameter_of_modes_from_50_cm-1": null, "modes": [{"frequency_cm-1": -169, "symmetry": "T2u", "allowed_in": "neither Raman nor infrared", "gruneisen_parameter": null, "slope_cm-1_per_GPa": null, "kinetic_energy_and_motion": "O 100%"}, {"frequency_cm-1": -65, "symmetry": "T1u", "allowed_in": "infrared", "gruneisen_parameter": null, "slope_cm-1_per_GPa": null, "kinetic_energy_and_motion": "O 52%, Al 26%, Tl 22%"}, {"frequency_cm-1": 43, "symmetry": "T2g", "allowed_in": "Raman", "gruneisen_parameter": null, "slope_cm-1_per_GPa": null, "kinetic_energy_and_motion": "Tl 100%"}, {"frequency_cm-1": 281, "symmetry": "Eu", "allowed_in": "neither Raman nor infrared", "gruneisen_parameter": null, "slope_cm-1_per_GPa": null, "kinetic_energy_and_motion": "O 100%"}, {"frequency_cm-1": 355, "symmetry": "T1u", "allowed_in": "infrared", "gruneisen_parameter": null, "slope_cm-1_per_GPa": null, "kinetic_energy_and_motion": "O 60%, Al 39%"}, {"frequency_cm-1": 580, "symmetry": "T2g", "allowed_in": "Raman", "gruneisen_parameter": null, "slope_cm-1_per_GPa": null, "kinetic_energy_and_motion": "Al 100%"}, {"frequency_cm-1": 942, "symmetry": "T1u", "allowed_in": "infrared", "gruneisen_parameter": null, "slope_cm-1_per_GPa": null, "kinetic_energy_and_motion": "O 76%, Al 24%; stretches Al–O"}, {"frequency_cm-1": 964, "symmetry": "A2u", "allowed_in": "neither Raman nor infrared", "gruneisen_parameter": null, "slope_cm-1_per_GPa": null, "kinetic_energy_and_motion": "O 100%; stretches Al–O"}], "bulk_modulus_GPa": 107}, "structure": {"origin_choice": 2, "cell": {"a": 7.997}, "sites": [["Tl", "8a", 0.125, 0.125, 0.125], ["Al", "8b", 0.375, 0.375, 0.375], ["O", "16d", 0.5, 0.5, 0.5]], "relaxed_in": "r²SCAN", "starting_structure": "a measured one from the Crystallography Open Database"}, "ground_state": {"method": "r²SCAN", "program": "dft", "energy_above_hull_meV_per_atom": 58, "magnetic_order": "none"}, "notes_on_the_results": {"notes": ["An imaginary frequency means that in r²SCAN the crystal would distort along that vibration. Moving the atoms along the vibration at 169i cm⁻¹ would lower the space group to I-42d, R32 or Ima2, or further, depending on how its components are combined.", "No shift counts as a value, since the structure is unstable as calculated.", "Its harmonic spectrum, by frozen waves, has a mode of 169i cm⁻¹ at Γ, so the crystal may distort at 0 K, and all of this is for the undistorted structure.", "The remaining notes are on the crystal's structure and ground state.", "Its volume ends 7% larger than in the measured structure from which it began, which is beyond the usual error.", "The crystal's relaxation began in space group R-3m with 8 atoms in the primitive cell, and ended within 0.03 Å of the higher symmetry of space group Fd-3m.", "The crystal lies 58 meV per atom above another structure of this formula, one from Alexandria in space group R32."]}, "run_times": {"this_property": ["r²SCAN relaxation in a fixed cell, 4 runs (8 atoms, 7×7×7 k-mesh): from 5 s to 7 s (both of those: 1 step) on 16 vCPUs (AMD EPYC), summing to 25 s.", "r²SCAN relaxation in a fixed cell (8 atoms, 7×7×7 k-mesh, 1 step): 9 s on 4 vCPUs (AMD EPYC).", "r²SCAN DFPT Γ-point phonons with their ground state, 3 runs (8 atoms, 5×5×5 k-mesh): 7 to 20 s each on 16 vCPUs, summing to 37 s.", "Together these used 17 vCPU-minutes."]}}